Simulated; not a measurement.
{"material": "amorphous Ti₅₄Bi₄₆ oxide", "nominal_atomic_percent": {"Bi": 16.61, "O": 63.9, "Ti": 19.49}, "how_its_cells_were_made": "The learned potential PET-MAD-S 1.6 cooled 6 melts of about 97 atoms (starting temperature 3300 to 4100 K) at 72 to 89 K/ps, with its pressure corrected to DFT's, to 45% of their starting temperature, and then to 300 K in a few ps. VASP, in r²SCAN+rVV10 without spin, then relaxed each glass's atoms and volume at 0 K. Springs kept the hot anions from pairing. So fast a quench leaves more disorder than a real glass has, and the composition may really crystallise or unmix.", "cell": "Number 3 of 6. One cell's values scatter about the glass's.", "atoms_in_the_cell": {"Bi": 16, "O": 62, "Ti": 19}, "structure": {"method": "A learned potential's quench, last relaxed in r²SCAN+rVV10 by our DFT code.", "cubic_cell_side_angstrom": 11.082, "positions_angstrom": {"Bi": [[0.52, 5.7, 1.6], [7.46, 4.39, 3.84], [8.22, 5.34, 0.59], [7.17, 0.56, 2.68], [9.52, 7.32, 9.06], [10.38, 10.69, 9.34], [0.08, 6.55, 5.48], [4.96, 10.64, 0.06], [5.2, 8.7, 3.87], [4.62, 3.43, 5.27], [6.04, 0.76, 6.32], [3.33, 7.38, 6.56], [0.2, 10.47, 2.94], [4.19, 3.24, 1.66], [6.91, 6.72, 6.48], [2.4, 10.83, 6.25]], "O": [[1.59, 10.67, 9.83], [7.47, 2.32, 4.15], [0.06, 10.56, 7.17], [10.46, 9.08, 4.6], [6.07, 9.97, 7.2], [2.22, 11.03, 3.92], [8.71, 0.1, 5.32], [1.88, 2.51, 7.22], [1.23, 8.91, 1.96], [7.47, 7.91, 8.35], [9.06, 4.65, 9.76], [6.6, 4.57, 5.7], [9.74, 6.42, 3.97], [2.76, 1.19, 1.39], [7.72, 8.42, 4.89], [1.05, 2.39, 10.0], [6.57, 5.42, 8.62], [3.65, 9.18, 5.37], [6.71, 9.8, 1.18], [0.88, 4.99, 10.55], [4.82, 6.86, 4.93], [2.75, 4.76, 2.36], [8.76, 9.18, 10.28], [9.68, 1.53, 2.95], [9.85, 6.66, 0.66], [9.22, 9.36, 2.17], [7.29, 7.02, 10.83], [0.06, 1.6, 5.23], [3.27, 8.93, 10.81], [5.34, 1.18, 1.82], [4.03, 0.96, 7.09], [1.7, 6.73, 3.95], [5.42, 4.31, 3.23], [7.71, 7.33, 2.32], [9.47, 2.03, 10.21], [3.5, 1.37, 9.87], [3.61, 2.37, 3.52], [4.0, 7.36, 2.56], [2.19, 6.77, 0.63], [7.92, 1.71, 1.0], [2.7, 9.24, 7.8], [5.02, 7.25, 7.75], [10.34, 3.65, 0.98], [9.27, 3.02, 6.18], [10.66, 3.68, 8.13], [5.15, 0.21, 4.39], [3.28, 4.08, 9.49], [8.67, 10.39, 7.86], [8.86, 5.64, 7.05], [4.65, 5.99, 10.29], [2.26, 6.91, 8.92], [9.84, 8.12, 7.04], [5.75, 8.97, 9.84], [7.59, 2.7, 8.36], [6.19, 3.31, 10.56], [4.86, 3.28, 7.82], [3.97, 9.91, 2.1], [3.25, 4.92, 5.28], [0.44, 4.45, 5.4], [0.17, 8.66, 9.45], [6.81, 0.38, 9.72], [0.06, 0.63, 0.79]], "Ti": [[8.89, 8.06, 3.61], [7.12, 9.79, 8.65], [5.31, 4.32, 9.3], [3.29, 2.41, 8.39], [2.66, 5.75, 10.17], [7.52, 2.03, 10.05], [9.78, 9.77, 6.31], [2.02, 8.84, 9.41], [2.85, 8.4, 1.47], [8.05, 8.62, 0.9], [9.82, 1.89, 1.13], [1.85, 1.05, 10.89], [10.77, 3.63, 10.03], [0.27, 3.02, 6.39], [8.8, 4.02, 7.79], [9.34, 1.68, 4.83], [3.27, 5.92, 3.67], [3.69, 0.55, 3.08], [5.89, 7.19, 9.47]]}}, "density": {"method": "The volume that VASP's r²SCAN+rVV10 gave after the learned potential's quench.", "known_error": "It was 4% from the measured density (root mean square) in 45 oxide glasses and dense films.", "g_per_cm3": 6.4}, "thermal_conductivity": {"method": "Calculated by the harmonic theory of Allen and Feldman, in r²SCAN+rVV10 without spin, by our plane-wave PAW DFT code. That relaxed the cell's atoms again at its volume, to 0.003 eV/Å, and found its force constants by perturbation theory, at 500 eV and Γ. They were interpolated to 4×4×4 wavevectors, with the long-ranged forces of the Born charges. A mode's diffusivity sums its couplings to the others by the heat flux, and we gave that sum's delta function a Gaussian's standard deviation of 1.1 meV, which is four spacings of the lower half of the modes. The modes have Bose–Einstein statistics, and the structure is frozen at every temperature. Anharmonicity, the long free paths of sound waves, any electrons' heat and a film's interfaces are left out.", "known_error": "It usually reads low, and it failed its check on films. For about 55 bulk oxide glasses at room temperature, it gave a median 0.8 of the measured value, and 0.65 to 1.1 for eight in ten. About a quarter of those were measured as diffusivities, which we multiplied by our own heat capacities. For 19 oxide and nitride films the median was 0.8 too, but that range was 0.5 to 1.6, and it predicted the changes between one laboratory's films no better than assuming none. In–Zn and In–Ga–Zn oxides read 0.45 to 0.75, and no oxide of Hf or Zr could be checked. Other temperatures are nearly unchecked, and the cold values can be much lower still, as Si₃N₄'s was at 100 K.", "at_300_k_w_per_m_k": 0.792, "along_x_y_and_z_at_300_k_w_per_m_k": [0.729, 0.824, 0.823], "by_temperature_w_per_m_k": {"100 K": 0.382, "150 K": 0.54, "200 K": 0.654, "250 K": 0.735, "300 K": 0.792, "400 K": 0.863, "500 K": 0.902, "600 K": 0.926}}, "dielectric_response": {"method": "Perturbation theory in r²SCAN+rVV10 by our DFT code, on a shifted 2×2×2 mesh, with the ions' part from the harmonic modes at Γ. One soft mode can dominate that part in a cell.", "known_error": "These weren't themselves checked against measurements. In 356 oxide cells both constants were a median 2% above those of a method in VASP, whose static constant erred by about 25% against measured oxides. That one was 1.6 to 1.8 times too high for five of nine films with much La or Zr, and only 0.4 to 0.6 of the four highest measured constants, those of Nb₂O₅, SrTa₂O₆, LaLuO₃ and a bismuth borate.", "electronic_dielectric_constant": 5.42, "static_dielectric_constant": 32.3, "mean_born_charges_e": {"Bi": 4.4, "O": -2.71, "Ti": 5.13}}, "run_times": ["r²SCAN+rVV10 relaxation, perturbation theory with a field and Allen–Feldman sums in our DFT code (97 atoms): 605 s on 16 vCPUs (AMD EPYC)."]}